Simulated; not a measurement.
{"molecule": "W(CO)(N2)", "what": "The cross section and rate for the ionisation of carbonyl(dinitrogen)tungsten by electrons, with its polarisability, in the gas", "formula": "CN2OW", "ligands": {"CO": "carbonyl", "N2": "dinitrogen"}, "about": "Each species is calculated as one molecule in vacuum, in its lowest form found. Molecules are chosen to fill series, and some have never been made.", "series": ["The ions of M(CO)(N2), in the gas", "The ions of W(CO)L (L neutral), in the gas", "The ions of W(CO)ₙ(N2), in the gas"], "method": {"structure": "The lowest form found of the neutral, a quintet, from starts that the learned potential OrbMol-v2 proposed. It was relaxed in ωB97X-D3(BJ), in PySCF.", "cross_section": "The binary-encounter-Bethe (BEB) model of Kim and Rudd (Phys. Rev. A 50, 3954), a formula with no fitted constant, on the binding and kinetic energies of Hartree–Fock orbitals from PySCF 2.15.1. Those are in def2-TZVP. The level with the largest share (81%) of the orbital that ωB97X-D3(BJ)'s ion lacks is moved to ωB97M-V's vertical ionisation energy, as is any that lies above that, and the others keep Hartree–Fock's energies, which are often too deep. The rates depend strongly on those levels, so they're rougher than the peak. It's the total over all the ions that a collision gives, but leaves out excitation followed by autoionisation. Orbitals of like energies are listed together. Atoms beyond Ne have that basis uncontracted, and SBKJC core potentials, after Huo and Kim (Chem. Phys. Lett. 319, 576). Ionisation from those cores is left out.", "on_G₀W₀'s_levels": "The same sum, on ωB97X-D3(BJ)'s orbitals in that basis, with their binding energies from PySCF's G₀W₀ (density-fitted, by analytic continuation), and with no level moved. Each estimates a band of the photoelectron spectrum, without spin–orbit coupling, though beyond about 20 eV a real band often breaks up into satellites. Levels that DFT puts deeper than 40 eV only keep DFT's energies, and are marked so. A level's make-up is Löwdin's, in the free atoms' orbitals. Each spin has levels of its own, which only roughly stand for the ion's multiplets.", "dipole_and_polarisability": "ωB97M-V without its VV10 term, in PySCF, with all electrons in x2c-TZVPPall and diffuse functions. The polarisability is the electronic part alone, from the dipole in small static fields."}, "checks_against_measurements": ["On 1 measured peak cross section of a transition metal's compound, BEB on Hartree–Fock's levels is off by 0.30 Å² (2.0%), but that is too few to judge. BEB on G₀W₀'s levels is off by 9.7%.", "The rates, and the cross sections away from the peak, aren't checked.", "On 23 measured first photoelectron bands of transition metals' compounds (mostly closed shells), G₀W₀ is off by a mean of 0.25 eV (2.6%) and at most 0.7 eV, which passes the limit of 5% that was set beforehand. Their deeper levels aren't checked.", "On 16 measured polarisabilities (of hydrides, halides, three metallocenes and OsO4), ωB97M-V is off by a mean of 0.31 Å³ (3.6%), which passes the limit of 6% that was set beforehand, as do its trends. It had no case like this one, so this counts as unchecked."], "doubts": ["Some of these results are doubtful; see the notes after them."], "vertical_ionisation_energy_eV": {"ωB97M-V": 6.54, "PBE0-D3(BJ)": 6.93, "r²SCAN-D4": 7.11, "B2GP-PLYP-D3(BJ)": 6.63, "CCSD(T)": 6.64}, "Hartree–Fock_orbitals_[binding_eV,kinetic_eV,electrons]": [[6.8, 39.9, 1, "moved to the ionisation energy"], [8.7, 23.4, 1], [9.1, 42.0, 1], [9.5, 42.5, 3], [14.7, 49.8, 2], [15.4, 49.8, 2], [16.1, 51.4, 1], [17.1, 54.6, 1], [18.5, 44.7, 4], [18.8, 56.4, 1], [19.3, 63.5, 1], [19.9, 59.2, 1], [20.6, 65.1, 1], [23.8, 59.8, 2], [38.7, 76.9, 2], [41.4, 69.2, 2], [48.6, 51.1, 2], [49.9, 49.4, 1], [54.9, 48.5, 3], [90.0, 36.9, 1], [94.0, 35.8, 1], [306.9, 436.0, 2], [428.1, 602.0, 4], [559.9, 794.4, 2]], "BEB_cross_section_Å²": {"8 eV": 0.229, "10 eV": 0.826, "12 eV": 1.82, "15 eV": 3.09, "20 eV": 5.11, "30 eV": 8.25, "50 eV": 10.7, "70 eV": 11.4, "100 eV": 11.1, "200 eV": 9.07, "500 eV": 5.46, "1000 eV": 3.35}, "its_peak": {"eV": 76, "Å²": 11.4}, "BEB_rate_coefficient_for_Maxwellian_electrons_m³_per_s": {"kT = 2 eV": {"value": 1e-15, "with_the_methods'_highest_and_lowest_ionisation_energies": [8.2e-16, 1e-15]}, "kT = 3 eV": {"value": 5.1e-15, "with_the_methods'_highest_and_lowest_ionisation_energies": [4.5e-15, 5.1e-15]}, "kT = 5 eV": {"value": 2.3e-14, "with_the_methods'_highest_and_lowest_ionisation_energies": [2.1e-14, 2.3e-14]}, "kT = 10 eV": {"value": 9.2e-14, "with_the_methods'_highest_and_lowest_ionisation_energies": [8.8e-14, 9.2e-14]}}, "on_G₀W₀'s_levels": {"G₀W₀_levels_[binding_eV,kinetic_eV,electrons,make-up]": [[6.3, 41.6, 1, "59% W 5d"], [7.4, 35.6, 1, "81% W 5d"], [7.4, 42.0, 2, "88% W 5d"], [8.0, 43.1, 1, "78% W 5d"], [8.2, 29.0, 1, "60% W 5d, 39% W 6s"], [14.2, 52.0, 2, "26% C 2s, 25% C 2p"], [14.5, 52.4, 2, "66% O 2p, 30% C 2p"], [14.8, 53.1, 2, "67% O 2p, 29% C 2p"], [16.2, 56.7, 2, "54% N 2p, 29% N 2s"], [16.7, 46.0, 4, "96% N 2p"], [17.9, 67.6, 2, "46% O 2p, 22% C 2s"], [20.2, 59.5, 2, "44% N 2s, 41% N 2p"], [33.4, 78.2, 2, "58% O 2s"], [34.8, 70.3, 2, "68% N 2s, 28% N 2p"], [45.4, 50.6, 2, "100% W 5p", "DFT's"], [46.3, 49.2, 1, "96% W 5p", "DFT's"], [48.0, 49.2, 3, "99% W 5p", "DFT's"], [81.7, 37.2, 1, "98% W 5s", "DFT's"], [83.4, 36.8, 1, "98% W 5s", "DFT's"], [281.9, 435.4, 2, "99% C 1s", "DFT's"], [395.8, 601.3, 4, "100% N 1s", "DFT's"], [524.3, 793.7, 2, "100% O 1s", "DFT's"]], "BEB_cross_section_Å²": {"8 eV": 0.472, "10 eV": 1.89, "12 eV": 3.16, "15 eV": 4.72, "20 eV": 7.34, "30 eV": 10.9, "50 eV": 13.5, "70 eV": 14.0, "100 eV": 13.5, "200 eV": 10.8, "500 eV": 6.4, "1000 eV": 3.9}, "its_peak": {"eV": 70, "Å²": 14.0}, "BEB_rate_coefficient_for_Maxwellian_electrons_m³_per_s": {"kT = 2 eV": 1.9e-15, "kT = 3 eV": 8.7e-15, "kT = 5 eV": 3.5e-14, "kT = 10 eV": 1.3e-13}, "agreement": "Its first level, at 6.32 eV, is 3% below ωB97M-V's vertical ionisation energy without its spin–orbit shift. Its peak is 23% above that on Hartree–Fock's levels, and its rate at kT = 3 eV is 70% above theirs."}, "in_ωB97M-V": {"dipole_moment_D": 2.6, "mean_polarisability_Å³": 16.4}, "atoms_in_ωB97X-D3(BJ)_Å": "W 0.000 0.000 0.000; C -1.696 0.397 0.998; O -2.671 0.625 1.571; N 1.786 -0.421 -1.054; N 2.715 -0.642 -1.605", "notes_on_the_results": {"doubts": ["The methods disagree on the spin of W(CO)(N2): the triplet is lower in B2GP-PLYP-D3(BJ), by up to 0.25 eV. The relaxed W(CO)(N2) is taken as the quintet in every method."]}, "run_times": ["ωB97X-D3(BJ) relaxations of a neutral species, with its vibrations, and its single points in four functionals and with spin–orbit coupling, and its ions at that structure, its Hartree–Fock orbitals and its dipole in small fields, in PySCF (5 atoms): 2,357 s on 4 vCPUs (AMD EPYC).", "ωB97X-D3(BJ) single points of a neutral and its cation, with the neutral's Hartree–Fock orbitals and G0W0 levels, in PySCF (5 atoms): 31 s on 4 vCPUs (AMD EPYC)."]}